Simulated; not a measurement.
{"formula": "Ca4ScHf3As8", "space_group": "R-3m", "property": "orbital make-up of the electronic states", "method": {"name": "r²SCAN, with Löwdin's projections of the states", "program": "our DFT code", "known_error": "In our tests on 61 crystals, our DFT code and VASP agreed within 0.05 eV on a centre and 1 point on a share nine times in ten, but another choice of orbitals often changes a share by 10 to 60% of itself, and typically moves a centre by 0.1 eV, or by 0.3 for an early metal's d and 0.7 for a metal's p."}, "notes": ["Our DFT code projects the states on free atoms' orbitals, made orthogonal by Löwdin's method, and our own script averages over energy, so counts and shares are approximate.", "A shell's centre is the mean energy of the middle 80% of its filled states, over all its element's atoms, and its marks are the means around their 10% and 90% points. Its count includes its share of the bonds, so a formally empty shell has one too.", "Energies are from the Fermi level, and states are counted down to −17 eV. A shell may have gaps between its marks, so its centre is a mean and needn't be a level. Weight in a distant band can pull a mark far out, and the centre too.", "Densities of states are of both spins, and are converged to about 5%, except beside narrow peaks and in dips. Those at the Fermi level are averaged over about 0.1 eV, so beside a steep edge they take in its tail.", "The rest of the states lies in shells that aren't named, such as most elements' outer s, or in no orbital, as between the atoms. Most metals' empty p shells aren't projected on, so their neighbours' counts and shares take in part of that weight.", "The empty d shell of Ca is projected on for the shares, and not for the counts.", "The d shells of Ca and Sc are wide enough to take in part of the neighbours' states, so their weight in the filled states and at the Fermi level can be too high.", "These states are calculated without spin–orbit coupling, which would split Hf 5d."], "structure": {"cell": {"a": 7.902, "c": 20.319}, "sites": [["Ca", "3a", 0, 0, 0], ["Ca", "9e", 0.5, 0, 0], ["Sc", "3b", 0, 0, 0.5], ["Hf", "9d", 0.5, 0, 0.5], ["As", "6c", 0, 0, 0.2411], ["As", "18h", 0.1652, 0.8348, 0.0923]], "relaxed_in": "r²SCAN", "starting_structure": "a calculated one from the Alexandria database"}, "values": {"filled_shells": {"Sc 3d": {"electrons_per_atom": 1.7, "centre_eV": null, "lower_mark_eV": null, "upper_mark_eV": -0.8}, "Hf 5d": {"electrons_per_atom": 2.7, "centre_eV": null, "lower_mark_eV": null, "upper_mark_eV": -1.2}, "As 4s": {"electrons_per_atom": 1.7, "centre_eV": -10.19, "lower_mark_eV": -10.9, "upper_mark_eV": -8.6}, "As 4p": {"electrons_per_atom": 4.3, "centre_eV": -2.08, "lower_mark_eV": -3.7, "upper_mark_eV": -0.7}}, "states_at_the_fermi_level_per_eV_per_atom": 0.17, "mean_states_per_eV_per_atom_in_ranges_from_the_fermi_level": {"−1.5 to 0 eV": 0.58, "−0.3 to 0 eV": 0.23, "0 to 0.3 eV": 0.14, "0 to 1.5 eV": 0.16}, "shares_at_the_fermi_level_percent": {"As 4p": 72, "Ca 3d": 12, "Hf 5d": 11, "Sc 3d": 3, "As 4s": 1, "the rest": 2}, "states_at_the_fermi_level_per_eV_per_atom_of_its_element": {"Ca 3d": 0.08, "Sc 3d": 0.086, "Hf 5d": 0.096, "As 4s": 0.002, "As 4p": 0.25}}, "ground_state": {"method": "r²SCAN", "program": "our DFT code", "energy_above_hull_meV_per_atom": 10, "magnetic_order": "none"}, "notes_on_the_results": {"notes": ["Part of Sc 3d lies far down, among the s bands, which pull its lower mark down to −7.1 eV, and can pull its centre too, which comes out at −1.92 eV, so neither is given as a value.", "Part of Hf 5d lies far down, among the s bands, which pull its lower mark down to −8.7 eV, and can pull its centre too, which comes out at −2.84 eV, so neither is given as a value.", "Within 1.5 eV of the Fermi level the density of states, per eV and atom and averaged over about 0.1 eV, is highest (0.88) at the lower end of that range. Within 1.5 eV of the Fermi level it is lowest (0.076) at +0.60 eV."]}, "run_times": {"this_property": ["Our DFT code, r²SCAN single point with density of states, 2 runs (16 atoms, 6×6×6 k-mesh, 10×10×10 k-mesh for the density of states): 49 to 69 s each on 16 vCPUs (Intel Xeon).", "Of these, the runs added for the analysis of the shells (methods run: r²SCAN) used 18 vCPU-minutes.", "Of these, the runs added for the analysis of the Fermi level (methods run: r²SCAN) used 13 vCPU-minutes.", "A calculation may also rest on runs that weren't added for it."]}}